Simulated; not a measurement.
{"formula": "BaScSn", "space_group": "P4/nmm", "property": "electric field gradients and quadrupole couplings", "method": {"name": "r²SCAN", "program": "dft", "known_error": "In our tests on 74 crystals, none a known magnet or with a U, 83 quadrupole couplings lay typically 10% from the measured ones, but small ones can be far off, and in four salts with nearly degenerate d orbitals Fe's Mössbauer splittings were mostly 1.6 to 3 times too large."}, "notes": ["The gradients are for atoms at rest. Vzz is the tensor's principal value of largest size. A coupling is the size of eQVzz/h, for the isotope's tabulated quadrupole moment Q (Stone, IAEA, INDC(NDS)-0833, 2021).", "Spin–orbit coupling is left out, which can move the gradients at and beside Sn. In our tests it moved some heavy elements' by next to nothing, and Bi's in Bi₂Se₃ by over half.", "The gradients are those of the magnetic state, whose order, uneven filling of the orbitals or slight distortion can give a site a gradient or an asymmetry that the structure's symmetry forbids. Where it makes a site's atoms differ, the largest is given. An NQR line leaves out the hyperfine field of that order, which would split it.", "The remaining notes are on the crystal's structure and ground state.", "r²SCAN can give a metal moments that are too large, or that the real one lacks, and can choose the wrong order."], "caution": "Some of these results are doubtful; see the notes after them.", "values": {"sites": {"Ba": {"Vzz_1e21_V_per_m2": 0.69, "asymmetry": 0.0, "isotope": "137Ba", "quadrupole_coupling_size_MHz": 3.92, "highest_NQR_line_MHz": 1.96}, "Sc": {"Vzz_1e21_V_per_m2": 0.98, "asymmetry": 0.0, "Vzz_axis": "along c", "isotope": "45Sc", "quadrupole_coupling_size_MHz": 5.23, "highest_NQR_line_MHz": 1.12}, "Sn": {"Vzz_1e21_V_per_m2": 4.55, "asymmetry": 0.0}}}, "structure": {"origin_choice": 2, "cell": {"a": 4.856, "c": 8.777}, "sites": [["Ba", "2c", 0.25, 0.25, 0.3446], ["Sc", "2a", 0.75, 0.25, 0], ["Sn", "2c", 0.25, 0.25, 0.7903]], "relaxed_in": "r²SCAN", "starting_structure": "a calculated one from the Alexandria database"}, "ground_state": {"method": "r²SCAN", "program": "dft", "energy_above_hull_meV_per_atom": 17, "magnetic_order": "antiferromagnetic"}, "notes_on_the_results": {"notes": ["At Ba and Sn, a coarser mesh of k-points may change the gradient by up to a quarter, or by 0.04 × 10²¹ V/m² where it is small."]}, "run_times": {"this_property": ["r²SCAN single point with electric field gradients, 2 runs (12 atoms, spin-polarised): 23 s (196 k-points) and 45 s (484 k-points) on 16 vCPUs (AMD EPYC)."]}}